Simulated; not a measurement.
{"series": "Hf on the In site of amorphous In₂O₃ in a stack of amorphous HfO₂ on amorphous In₂O₃, by its depth at interface 1, amorphous In₂O₃ under amorphous HfO₂", "what_changes": "its depth, and with it the local bonds and strain, and the potential of any built-in field, which in a glass is an accident of this small cell", "about": "These values are gathered from the members' own records, and the series may have further members that aren't given here. A pair of members is compared in the methods that have both. The methods disagree on it if two put it in opposite orders, each by more than any stated margin, and it's otherwise too close to tell if one is within that margin. Signs are counted likewise. A percentage is null where the mean size is within the margin. Agreement between methods doesn't show that they're right.", "quantities": [{"quantity": "the formation energy of charge +1, in eV, with atoms exchanged with their elements and the Fermi level at the valence edge of amorphous In₂O₃", "methods_and_checks": ["Plane-wave PAW DFT, with waves that fade out about a cutoff of 510 eV and end at 561, the one k-point (¼, ¼, ¼) and 0.01 eV of Gaussian smearing. The meta-GGA r²SCAN and the screened hybrid HSE06 each relaxed all the atoms, at a fixed lattice. Each cell is a periodic stack of 200 to 350 atoms or so, and a charge's images are corrected for in a model of layered dielectrics. Each charge has the lowest form that a search found near that site with the charge kept at the defect. Where a level lies outside the stack's gap, one of its charges is only metastable, and may lie several eV over a form that gives its carrier to the bands. A layer's band edges are calculated apart, in the same functional on a k-mesh, and lined up by the potential at its inner atoms. They are the bulk material's, and lack a thin layer's confinement, though a monolayer's are those of the lone sheet. A crystal's have r²SCAN's shift from spin–orbit coupling, which nothing else has, and a glass's lie in the tails of its bands. Against 10 measured levels of dangling bonds at Si and SiC under SiO₂, HSE06 was 0.58 eV off on average (28% of the gap). That failed our check, as it did no better between like cases than predicting no change. On Si its +1/0 levels were on average 0.31 eV too low (28%), and its 0/−1 levels 0.13 eV too high (12%). On SiC those of a C adatom over a second-layer C, which may not be the measured centre, were 2.01 eV too high (62%). Against 46 measured levels of main-group defects in bulk crystals, placed in the middle of such stacks' channels, HSE06 gave a value for 43, and was 0.13 eV off on average (7% of the gap). That missed our marks, but beat predicting no change between like cases. Against 24 measured levels of transition metals placed likewise, HSE06 was 0.18 eV off on average (13% of the gap). That passed our check. Against 9 measured levels in insulators, which are less surely assigned, HSE06 gave a value for 7, and was 0.54 eV off on average (8% of the insulator's calculated gap), mostly too low. That missed our marks, but beat predicting no change between like cases. Against 36 measured valence offsets at insulators, HSE06 was 0.73 eV off on average (36% of their size), mostly too low. That missed our marks, but beat predicting no change between like cases. HSE06's isotropic hyperfine couplings were a median of 22% from 9 measured ones. That missed our marks, but beat predicting no change between like cases."], "members": [{"member": "6.6 Å into the amorphous In₂O₃ from interface 1, amorphous In₂O₃ under amorphous HfO₂ (at In4, which was bonded to six O)", "HSE06": -7.95, "HISS": -8.77, "r²SCAN": -6.95}, {"member": "4.1 Å into the amorphous In₂O₃ from interface 1, amorphous In₂O₃ under amorphous HfO₂ (at In7, which was bonded to six O)", "HSE06": -8.09, "HISS": -8.92, "r²SCAN": -7.09}, {"member": "3.0 Å into the amorphous In₂O₃ from interface 1, amorphous In₂O₃ under amorphous HfO₂ (at In12, which was bonded to six O)", "note": "In HSE06 these atoms have left their sites in the clean stack, by up to 2.0 Å: in charge +3, In5 and O61. The energies and levels of such a charge include that rearrangement. In charge +2 the atoms ended in different forms in HSE06 and r²SCAN, so part of their difference is one of structure. In HSE06's charge +3 the stack has rebonded well beyond the defect, and an atom over 5 Å away has moved by over 1 Å. Its energy and levels include that rearrangement. In HSE06's charge +3 the stack's own anions have bonded to each other (O61–O128), which takes two holes. A level that makes such a bond may be the stack's own, and the search reaches it beside only some defects. In HSE06's charge +3 the atoms that have moved or rebonded reach nearly or right across the cell, so that form may need its own periodic images. ", "HSE06": -8.54, "HISS": -9.31, "r²SCAN": -7.61}, {"member": "1.6 Å into the amorphous In₂O₃ from interface 1, amorphous In₂O₃ under amorphous HfO₂ (at In18, which was bonded to six O)", "HSE06": -8.39, "HISS": -9.15, "r²SCAN": -7.44}, {"member": "1.2 Å into the amorphous In₂O₃ from interface 1, amorphous In₂O₃ under amorphous HfO₂ (at In13, which was bonded to five O)", "HSE06": -7.88, "HISS": -8.74, "r²SCAN": -6.85}], "agreement": {"margin": 0.05, "all methods": {"on_each_member's_sign": {"agree": 5, "disagree": 0}, "on_each_pair's_order": {"agree": 9, "disagree": 0, "too_close_to_tell": 1}}, "HISS against HSE06": {"on_each_member's_sign": {"agree": 5, "disagree": 0}, "on_each_pair's_order": {"agree": 9, "disagree": 0, "too_close_to_tell": 1}, "mean_difference": -0.808, "mean_absolute_difference_as_percent_of_the_mean_size": 9.9, "mean_absolute_difference_in_changes_between_members_as_percent_of_their_mean_size": 14.8}, "r²SCAN against HSE06": {"on_each_member's_sign": {"agree": 5, "disagree": 0}, "on_each_pair's_order": {"agree": 10, "disagree": 0}, "mean_difference": 0.982, "mean_absolute_difference_as_percent_of_the_mean_size": 12.0, "mean_absolute_difference_in_changes_between_members_as_percent_of_their_mean_size": 14.2}}}]}